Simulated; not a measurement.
{"formula": "Tl6O2Se", "space_group": "P31m", "property": "band gap", "method": {"name": "HSE06, without phonons or spin–orbit coupling, but for the values that name the coupling", "program": "dft", "known_error": "In our tests on 27 semiconductors to which it gave under 1 eV, HSE06 missed the measured gap by 0.2 eV on average."}, "notes": ["The change that spin–orbit coupling makes to the gap is from HSE06 made self-consistent with it.", "In our tests on 16 gaps under 4 eV, HSE06 with the coupling was 0.2 eV narrower than measured on average, and it can be 1 eV narrower in an ionic crystal."], "caution": "The crystal's structure or ground state is in some doubt; see the notes after the results.", "structure": {"cell": {"a": 6.461, "c": 6.373}, "sites": [["Tl", "3c", 0.3371, 0, 0], ["Tl", "3c", 0.5732, 0, 0.4843], ["O", "2b", "1/3", "2/3", 0.209], ["Se", "1a", 0, 0, 0.3442]], "relaxed_in": "r²SCAN+rVV10", "starting_structure": "a calculated one, made by putting other elements into a structure from the Materials Project or the Crystallography Open Database and relaxing it with the learned potential PET-OMat"}, "values": {"band_gap_eV": 0.9, "gap_type": "indirect", "valence_top_at": "L", "conduction_bottom_at": "Γ", "least_direct_gap_eV": 1.34, "least_direct_gap_at": "Γ", "band_gap_with_spin_orbit_eV": 0.79, "least_direct_gap_with_spin_orbit_eV": 1.25}, "ground_state": {"method": "r²SCAN+rVV10", "program": "dft", "energy_above_hull_meV_per_atom": 38, "band_gap_eV": 0.77, "band_gap_with_spin_orbit_eV": 0.67, "magnetic_order": "none"}, "notes_on_the_results": {"notes": ["The remaining notes are on the crystal's structure and ground state.", "The crystal's relaxation moved far from the starting structure."]}, "run_times": {"this_property": ["HSE06 single point with band energies, 2 runs (9 atoms): 16 s (3×3×3 k-mesh, bands at 1 k-point) and 42 s (81 k-points, bands at 6 k-points) on 16 vCPUs (Intel Xeon).", "HSE06+SOC single point with band energies (9 atoms, 3×3×3 k-mesh, bands at 1 k-point): 1.8 min on 16 vCPUs (Intel Xeon).", "Together these used 43 vCPU-minutes."]}}